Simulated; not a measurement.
{"property": "core-level binding energies and their shifts (XPS)", "surface": "bare C54-TiSi₂(001)", "series": ["Core levels after adsorption of compounds of Hf on bare C54-TiSi₂(001), changing the ligands", "Core levels after adsorption of the compounds MCp(NMe2)3 on bare C54-TiSi₂(001), changing the central atom M", "Core levels after adsorption of HfCp(NMe2)3 on bare silicides and aluminides, changing the compound"], "slab": "The slab was cut from the bulk crystal, with 4 atomic layers. The lowest 2 are held at the bulk's places. Here its cell has 32 Ti, 64 Si, Hf, 11 C, 23 H and 3 N in all, on 1.57 nm², which makes 0.64 of the added species per nm². This four-layer slab takes a slight (2×1) distortion, which is calculated and not a measured one. The clean face is metastable, as a rearranged form of a slab of 96 atoms lies about 1.1 eV lower in r²SCAN+rVV10.", "definition": "A binding energy is the energy that takes one electron out of that atom's core shell, with the other electrons relaxed and the nuclei held, as in the main line of an X-ray photoelectron spectrum (XPS). It counts from the Fermi level. For a shift from a gas, the clean face's work function is added. A shift is this line less the other, so that a positive one is a higher binding energy. Its initial-state part is the change in the depth of the shell's Kohn–Sham level without a hole, and its final-state part is the rest, which is negative where the hole is better screened. Satellites, multiplets and vibrations are left out.", "method": "Plane-wave PAW DFT in VASP 6.6.1, in r²SCAN, RPBE and PBEsol, all on that one structure, with a cutoff of 450 eV, real-space projectors, Gaussian smearing of 0.15 eV, a Γ-centred 3×3 mesh, and the Coulomb kernel cut off across the vacuum. The PAW files are Ti_sv, Si_GW, Hf_sv_GW, C, H and N_GW. Each energy is the difference of two self-consistent total energies, with and without the hole (ΔSCF). The hole is spherical and has no spin, and the rest of the core is frozen. The runs have no spin. The electron goes to the Fermi level. Our own classical correction, for a charge and its mirror image with the calculated dipole, takes out the repulsion of the hole's periodic images. Charges are Bader's, from critic2, and count the hole's own. They're only a rough guide to a shift, since a hole makes its atom's basin swell, and the border between two atoms of one element moves easily. So a species' gain of Bader electrons overstates what the hole draws from the slab, most of all where its atom is bonded to the surface. A bond here is a distance within about 0.4 Å of the sum of two covalent radii.", "scale": "The calculation gives only differences, so each functional is made to match one measured line of each element, which no shift depends on: Hf 4f7/2 at 14.2 eV from the Fermi level in hafnium (as given by the X-Ray Data Booklet); N 1s at 405.52 eV in NH3 gas (as given by Jana and Herbert, 2023); C 1s at 290.84 eV in CH4 gas (as given by Wang and Chong, 2025); Ti 2p3/2 at 453.8 eV from the Fermi level in titanium (as given by the X-Ray Data Booklet); Si 2p3/2 at 107.1 eV in SiH4 gas (our estimate from the 107.3 eV that Ozaki et al., 2016 give for Si 2p, which we take for the doublet's centre).", "known_errors": "Our lab check was on faces of metals, clean and with atoms or small molecules. r²SCAN missed 19 measured shifts of the substrate's own top atoms by 0.07 eV on average, or 20% of their mean size (RPBE by 0.06 eV and PBEsol by 0.06 eV), and by 0.1 at most, and had the right sign in 15 of the 15 of 0.2 eV or more. It missed 34 binding energies by 0.20 eV on average, or 0.05% (RPBE by 0.26 eV and PBEsol by 0.27 eV), and by 0.7 at most. In a change of those from one species or surface to another it missed by 0.29 eV, or 23% of the changes' mean size. That met our own marks. It had no case like this one, with such a species on this sort of substrate, so these values' errors may be larger. A transition metal's own line in a compound is less sure: r²SCAN missed 6 measured shifts of Ti, Cr, Fe and Co between gases by 0.45 eV on average, or 18% (HSE06 by 0.30 eV). The scale of Hf and Ti is set in a metallic crystal, and carries over to other materials less well. On such scales r²SCAN's binding energies of gases were off from measurements by -0.1 to +0.1 eV for Sn, -1.2 to -0.3 eV for Ti, -1.1 to -0.3 eV for Cr, +0.3 to +0.4 eV for Fe and +0.2 to +0.9 eV for Co (at most 0.3%), and no other element was tested. A distance between such a line and another element's has that error too, and shifts between like compounds should be surer. On the molecules by which we chose the PAW files, r²SCAN's shifts differed on average from those of all-electron PySCF, whose whole core relaxes, by 0.04 eV for Hf (2%; 3 molecules; 0.25 eV in the final-state part alone), 0.04 eV for N (1%; 8 molecules; 0.02 eV in the final-state part alone), 0.05 eV for C (1%; 10 molecules; 0.03 eV in the final-state part alone), 0.09 eV for Ti (3%; 3 molecules; 0.10 eV in the final-state part alone) and 0.18 eV for Si (7%; 6 molecules; 0.11 eV in the final-state part alone). In tests on Al, Cu or Ru, a line moved by 0.02 eV on average and 0.07 at most with the holes twice as far apart, at the same coverage (6 holes, in PBEsol); by 0.01 eV on average and 0.02 at most with a finer k-mesh (6 holes, in PBEsol); by 0.04 eV on average and 0.14 at most with a cutoff of 600 eV and exact projectors (6 holes, in r²SCAN). At the top of a tall species the holes' distance moved one by 0.11 eV. No thicker slab of a metal was tested. No shift of a surface species from a free molecule was checked against measurements, and such a one also has the error of the face's vacuum level. The lines are for this coverage, and include the field of the species in the other cells. In three PBEsol tests outside metals, a quarter of the coverage moved a line by 0.14 to 0.37 eV, or 14 to 27% of the species' change to the vacuum level. A line also depends on its structure: bonds 0.02 Å shorter moved one molecule's Hf 4f by 0.22 eV.", "doubts_on_the_structure": ["It counts as whole, but has 4 Hf–C bonds stretched by over 18%, and so has gone part of the way to a reaction."], "substrate": {"about": "Its own lines are of a hole in a supercell of 108 atoms of the bulk crystal, at the slab's calculated lattice. The scales' crystals have lattices of their own, so even a pure metal's line can differ a little from the one that sets its scale.", "binding_energy_eV": {"Ti 2p3/2": {"r²SCAN": 453.35, "RPBE": 453.39, "PBEsol": 453.36}, "Si 2p3/2": {"r²SCAN": 98.97, "RPBE": 99.08, "PBEsol": 99.16}}, "clean_face's_work_function_eV": {"r²SCAN": 3.76, "RPBE": 3.66, "PBEsol": 3.84}, "work_function_with_the_species_in_r²SCAN_eV": 3.21}, "lines": [{"line": "Hf 4f7/2", "atom": "Hf1", "which_is": "Hf in HfCp(NMe2)3, bonded to H, 3 N and C, and to 2 Si of the surface", "atoms_like_it_with_itself": 1, "bond_lengths_ang": {"H": [1.99], "N": [2.06, 2.25, 2.25], "C": [2.4], "surface Si": [2.71, 2.99]}, "height_over_the_clean_face's_outermost_heavy_atom_ang": 2.4, "binding_energy_eV": {"r²SCAN": 15.27, "RPBE": 15.17, "PBEsol": 15.05}, "shifts": [{"from": "free HfCp(NMe2)3's Hf bonded to 3 N and 5 C", "eV": {"r²SCAN": -1.42, "RPBE": -1.4, "PBEsol": -1.27}, "initial-state_part_in_r²SCAN_eV": 1.13, "final-state_part_in_r²SCAN_eV": -2.55}], "in_r²SCAN": {"bader_charge_without_and_with_the_hole_e": [2.11, 1.81], "species'_gain_of_bader_electrons_with_the_hole": 1.08, "correction_for_the_hole's_images_already_included_eV": 0.0}}, {"line": "N 1s", "atom": "N2", "which_is": "N in HfCp(NMe2)3, bonded to 2 C and Hf, and to Ti of the surface", "atoms_like_it_with_itself": 2, "bond_lengths_ang": {"C": [1.47, 1.48], "Hf": [2.25], "surface Ti": [2.17]}, "height_over_the_clean_face's_outermost_heavy_atom_ang": 2.3, "binding_energy_eV": {"r²SCAN": 398.58, "RPBE": 398.57, "PBEsol": 398.71}, "shifts": [{"from": "free HfCp(NMe2)3's N bonded to 2 C and Hf (the mean of 3 such atoms, at 402.88 eV in r²SCAN, which lie from 402.71 to 402.98)", "eV": {"r²SCAN": -0.54, "RPBE": -0.6, "PBEsol": -0.52}, "initial-state_part_in_r²SCAN_eV": 1.42, "final-state_part_in_r²SCAN_eV": -1.96}], "in_r²SCAN": {"bader_charge_without_and_with_the_hole_e": [-1.3, -1.22], "species'_gain_of_bader_electrons_with_the_hole": 0.58, "correction_for_the_hole's_images_already_included_eV": -0.01}}, {"line": "C 1s", "atom": "C3", "which_is": "C in HfCp(NMe2)3, bonded to H, 2 C and Hf, and to Ti of the surface", "atoms_like_it_with_itself": 1, "bond_lengths_ang": {"H": [1.25], "C": [1.44, 1.45], "Hf": [2.4], "surface Ti": [2.46]}, "height_over_the_clean_face's_outermost_heavy_atom_ang": 2.5, "binding_energy_eV": {"r²SCAN": 284.33, "RPBE": 284.33, "PBEsol": 284.49}, "shifts": [{"from": "free HfCp(NMe2)3's C bonded to H, 2 C and Hf", "eV": {"r²SCAN": -1.81, "RPBE": -1.81, "PBEsol": -1.62}, "initial-state_part_in_r²SCAN_eV": 0.85, "final-state_part_in_r²SCAN_eV": -2.66}], "in_r²SCAN": {"bader_charge_without_and_with_the_hole_e": [-0.37, -1.24], "species'_gain_of_bader_electrons_with_the_hole": 0.81, "correction_for_the_hole's_images_already_included_eV": 0.0}}, {"line": "C 1s", "atom": "C4", "which_is": "C in HfCp(NMe2)3, bonded to H and 2 C, and to Ti of the surface", "atoms_like_it_with_itself": 4, "bond_lengths_ang": {"H": [1.08], "C": [1.4, 1.42], "surface Ti": [2.45]}, "height_over_the_clean_face's_outermost_heavy_atom_ang": 2.6, "binding_energy_eV": {"r²SCAN": 284.55, "RPBE": 284.52, "PBEsol": 284.62}, "shifts": [{"from": "free HfCp(NMe2)3's C bonded to H, 2 C and Hf", "eV": {"r²SCAN": -1.63, "RPBE": -1.66, "PBEsol": -1.53}, "initial-state_part_in_r²SCAN_eV": 0.67, "final-state_part_in_r²SCAN_eV": -2.3}], "in_r²SCAN": {"bader_charge_without_and_with_the_hole_e": [-0.21, -1.29], "species'_gain_of_bader_electrons_with_the_hole": 0.73, "range_of_the_like_atoms'_initial-state_shifts_from_this_one_eV": [-0.01, 0.04], "correction_for_the_hole's_images_already_included_eV": 0.0}}, {"line": "N 1s", "atom": "N5", "which_is": "N in HfCp(NMe2)3, bonded to 2 C and Hf", "atoms_like_it_with_itself": 1, "bond_lengths_ang": {"C": [1.45, 1.45], "Hf": [2.06]}, "height_over_the_clean_face's_outermost_heavy_atom_ang": 4.5, "doubt": "With a hole in every cell the work function is under 2 eV, so the species probably draws too many electrons. In one such test, putting the holes twice as far apart cut those by 30%, and the line by 0.11 eV. The hole draws much of an electron from the slab, although it lies over 4 Å above the surface. That state may be weak in a spectrum, whose main line would then lie higher.", "binding_energy_eV": {"r²SCAN": 398.11, "RPBE": 398.11, "PBEsol": 398.27}, "shifts": [{"from": "free HfCp(NMe2)3's N bonded to 2 C and Hf (the mean of 3 such atoms, at 402.88 eV in r²SCAN, which lie from 402.71 to 402.98)", "eV": {"RPBE": -1.05, "PBEsol": -0.97}, "initial-state_part_in_r²SCAN_eV": 0.67, "final-state_part_in_r²SCAN_eV": -1.68}], "in_r²SCAN": {"bader_charge_without_and_with_the_hole_e": [-1.26, -1.19], "species'_gain_of_bader_electrons_with_the_hole": 0.73, "correction_for_the_hole's_images_already_included_eV": -0.1}}, {"line": "C 1s", "atom": "C6", "which_is": "C in HfCp(NMe2)3, bonded to 3 H and N", "atoms_like_it_with_itself": 6, "bond_lengths_ang": {"H": [1.09, 1.1, 1.1], "N": [1.47]}, "height_over_the_clean_face's_outermost_heavy_atom_ang": 2.9, "binding_energy_eV": {"r²SCAN": 285.7, "RPBE": 285.65, "PBEsol": 285.61}, "shifts": [{"from": "free HfCp(NMe2)3's C bonded to 3 H and N", "eV": {"r²SCAN": -1.29, "RPBE": -1.36, "PBEsol": -1.28}, "initial-state_part_in_r²SCAN_eV": 0.75, "final-state_part_in_r²SCAN_eV": -2.04}], "in_r²SCAN": {"bader_charge_without_and_with_the_hole_e": [0.26, -0.83], "species'_gain_of_bader_electrons_with_the_hole": 0.54, "range_of_the_like_atoms'_initial-state_shifts_from_this_one_eV": [-0.31, 0.11], "correction_for_the_hole's_images_already_included_eV": -0.02}}, {"line": "Ti 2p3/2", "atom": "Ti7", "which_is": "surface Ti bonded to 8 Si, and to 5 C of the species", "atoms_like_it_with_itself": 1, "bond_lengths_ang": {"Si": "2.72 to 3.03", "species C": [2.41, 2.43, 2.44, 2.45, 2.46]}, "height_over_the_clean_face's_outermost_heavy_atom_ang": 0.4, "binding_energy_eV": {"r²SCAN": 454.24, "RPBE": 454.24, "PBEsol": 454.23}, "shifts": [{"from": "the substrate's own line", "eV": {"r²SCAN": 0.89, "RPBE": 0.85, "PBEsol": 0.87}, "initial-state_part_in_r²SCAN_eV": 1.28, "final-state_part_in_r²SCAN_eV": -0.39}], "in_r²SCAN": {"bader_charge_without_and_with_the_hole_e": [1.38, 0.98], "correction_for_the_hole's_images_already_included_eV": 0.0}}, {"line": "Si 2p3/2", "atom": "Si8", "which_is": "surface Si bonded to Si and 4 Ti, and to Hf of the species", "atoms_like_it_with_itself": 1, "bond_lengths_ang": {"Si": [2.43], "Ti": [2.49, 2.7, 2.72, 3.03], "species Hf": [2.71]}, "height_over_the_clean_face's_outermost_heavy_atom_ang": -0.2, "binding_energy_eV": {"r²SCAN": 99.09, "RPBE": 99.19, "PBEsol": 99.28}, "shifts": [{"from": "the substrate's own line", "eV": {"r²SCAN": 0.12, "RPBE": 0.12, "PBEsol": 0.12}, "initial-state_part_in_r²SCAN_eV": 0.14, "final-state_part_in_r²SCAN_eV": -0.02}], "in_r²SCAN": {"bader_charge_without_and_with_the_hole_e": [-0.67, -1.19], "correction_for_the_hole's_images_already_included_eV": 0.0}}, {"line": "Ti 2p3/2", "atom": "Ti9", "which_is": "surface Ti bonded to 8 Si, and to N of the species", "atoms_like_it_with_itself": 2, "bond_lengths_ang": {"Si": "2.66 to 2.89", "species N": [2.17]}, "height_over_the_clean_face's_outermost_heavy_atom_ang": 0.1, "binding_energy_eV": {"r²SCAN": 454.1, "RPBE": 454.07, "PBEsol": 454.04}, "shifts": [{"from": "the substrate's own line", "eV": {"r²SCAN": 0.75, "RPBE": 0.68, "PBEsol": 0.68}, "initial-state_part_in_r²SCAN_eV": 1.08, "final-state_part_in_r²SCAN_eV": -0.33}], "in_r²SCAN": {"bader_charge_without_and_with_the_hole_e": [1.39, 0.98], "correction_for_the_hole's_images_already_included_eV": 0.0}}, {"line": "Si 2p3/2", "atom": "Si10", "which_is": "surface Si bonded to 4 Ti, and to Hf of the species", "atoms_like_it_with_itself": 1, "bond_lengths_ang": {"Ti": [2.62, 2.74, 2.77, 2.8], "species Hf": [2.99]}, "height_over_the_clean_face's_outermost_heavy_atom_ang": 0.1, "binding_energy_eV": {"r²SCAN": 99.07, "RPBE": 99.17, "PBEsol": 99.29}, "shifts": [{"from": "the substrate's own line", "eV": {"r²SCAN": 0.09, "RPBE": 0.09, "PBEsol": 0.13}, "initial-state_part_in_r²SCAN_eV": 0.23, "final-state_part_in_r²SCAN_eV": -0.14}], "in_r²SCAN": {"bader_charge_without_and_with_the_hole_e": [-0.7, -1.13], "correction_for_the_hole's_images_already_included_eV": 0.0}}], "agreement_of_the_functionals": {"shifts_whose_sign_they_agree_on": 9, "shifts_whose_sign_they_disagree_on": 0, "other_shifts_within_0.1_eV_of_zero_in_one_or_more": 1, "their_mean_span": "0.09 eV, or 9% of the shifts' mean size"}, "clean_face's_top_atoms'_binding_energies_in_r²SCAN_eV": ["Si bonded to 2 Si and 4 Ti, 0.1 Å deep: 99.04", "Ti bonded to 8 Si, 0.1 Å deep: 453.74", "Ti bonded to 10 Si, 2.2 Å deep: 453.35", "Ti bonded to 10 Si, 2.1 Å deep: 453.68", "Si bonded to 2 Si and 5 Ti, 2.2 Å deep: 99.11"], "structure": {"about": "In Å, with z along the outward normal. The atoms with lines are numbered, and the rest of the species and the slab's nearest atoms follow.", "cell_ang": [[12.547, 0.0, 0.0], [-1.763, 12.492, 0.0], [0.0, 0.0, 23.0]], "atoms": ["Hf1 0.00 0.00 0.00", "N2 0.17 -2.24 -0.13", "C3 -2.34 0.55 0.04", "C4 -4.42 1.57 0.20", "N5 -0.09 0.02 2.06", "C6 1.42 -2.68 0.51", "Ti7 -3.70 0.76 -2.00", "Si8 -0.78 0.19 -2.58", "Ti9 -0.04 -2.39 -2.29", "Si10 1.86 -0.37 -2.31", "C -3.38 -0.46 0.06", "C -4.64 0.17 0.17", "C -3.04 1.81 0.11", "H -1.64 0.52 -1.00", "H -3.23 -1.52 0.11", "H -5.58 -0.33 0.30", "H -5.18 2.33 0.31", "H -2.60 2.79 0.14", "C -0.92 -2.94 0.58", "H 1.33 -2.60 1.60", "H 1.64 -3.73 0.27", "H 2.27 -2.08 0.18", "H -1.86 -2.82 0.05", "H -0.70 -4.01 0.62", "H -1.03 -2.55 1.60", "C -1.14 0.28 3.02", "C 1.17 -0.21 2.75", "H -2.09 0.45 2.52", "H -1.26 -0.57 3.72", "H -0.91 1.16 3.64", "H 1.12 -1.08 3.41", "H 1.99 -0.38 2.05", "H 1.46 0.66 3.37", "C 0.34 2.96 0.61", "N 1.12 1.94 -0.12", "C 2.47 1.94 0.48", "H 0.84 3.94 0.55", "H -0.65 3.08 0.17", "H 0.23 2.68 1.67", "H 3.05 1.09 0.12", "H 2.40 1.88 1.57", "H 3.01 2.86 0.23", "Ti 0.94 2.28 -2.27", "Si -0.53 -1.15 -4.59", "Ti -1.39 1.51 -4.60", "Ti 2.18 -1.61 -4.59", "Si 1.33 0.96 -4.52", "Si 3.65 1.55 -2.55", "Si -2.81 -1.77 -2.50", "Si 0.74 -4.92 -2.48", "Si 0.41 -3.69 -4.57", "Si 2.79 -2.91 -2.54", "Ti 4.54 -0.86 -2.54", "Si -2.02 2.89 -2.56", "Si -6.33 1.48 -2.51", "Si -4.11 2.04 -4.49", "Si -1.82 -4.62 -2.53", "Si -3.20 -0.53 -4.55", "Si -5.35 -1.58 -2.53", "Si -4.58 3.52 -2.39", "Si 0.01 4.77 -2.50", "Si 3.96 0.45 -4.65", "Si 2.59 4.59 -2.50", "Ti -2.32 -3.17 -4.59", "Ti -5.91 -0.06 -4.55"]}, "run_times": ["the ground state of a slab in VASP, in PBEsol and then RPBE and then r²SCAN (134 atoms): 3,090 s on 16 vCPUs (AMD EPYC).", "a core hole of a slab in VASP, in PBEsol and then RPBE and then r²SCAN, 10 runs (134 atoms): 2,883 to 7,162 s each on 16 vCPUs (AMD EPYC)."]}